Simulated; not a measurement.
{"formula": "Hf5BN4", "space_group": "I4/m", "property": "relaxed structure and formation energy", "method": {"name": "r²SCAN", "program": "dft", "known_error": "On compounds other than oxides and halides in our tests, it missed measured formation enthalpies by 0.06 eV per atom and volumes by 1.6% on average. Its competing phases and elements may have used any of our builds. Put on one zero, their energies agreed within 0.13 meV per atom in nine of ten, but about one magnetic run in fifty ended in another state."}, "notes": ["A learned potential took the relaxation's first steps, and DFT finished it. No distortion of lower symmetry was looked for, except any that an order of spins or orbitals brings, so the crystal may be unstable against one.", "The values with spin–orbit coupling rest on a further run, with no atom moved. All the others leave it out.", "The hull is built from a list of measured and predicted phases of these elements, in the same method. Most of those were relaxed by a learned potential and then loosely by DFT, which in a few left the potential's cell as it was.", "In our tests the cohesive energies of 22 transition metals missed by 0.4 eV per atom on average, and a compound carries its elements' errors in proportion.", "The states at the Fermi level are averaged over about 0.1 eV.", "A label such as Hf1 counts that element's sites, in the structure's order.", "The formation energy is relative to hcp Hf, α-rhombohedral B and N₂ molecules.", "Our list of phases has no other structure of this formula, so none was compared."], "structure": {"cell": {"a": 7.263, "c": 4.564}, "sites": [["Hf", "2a", 0, 0, 0], ["Hf", "8h", 0.2006, 0.4024, 0], ["B", "2b", 0, 0, 0.5], ["N", "8h", 0.1017, 0.6976, 0]], "relaxed_in": "r²SCAN", "before_relaxation": {"source": "a calculated one from the Alexandria database", "space_group": "I4/m", "cell": {"a": 7.284, "c": 4.574}, "sites": [["Hf", "2a", 0, 0, 0], ["Hf", "8h", 0.1993, 0.4014, 0], ["B", "2b", 0, 0, 0.5], ["N", "8h", 0.1023, 0.6982, 0]]}}, "values": {"formation_energy_eV_per_atom": -1.717, "energy_above_hull_meV_per_atom": 0, "cohesive_energy_eV_per_atom": 7.43, "band_gap_eV": 0.0, "states_at_fermi_level_per_eV_per_atom": 0.23, "unenhanced_sommerfeld_coefficient_mJ_per_K2_per_mol_of_atoms": 0.54, "density_g_per_cm3": 13.23, "volume_Å3_per_atom": 12.04, "magnetic_order": "none", "formation_energy_with_spin_orbit_eV_per_atom": -1.713, "band_gap_with_spin_orbit_eV": 0.0, "states_at_fermi_level_with_spin_orbit_per_eV_per_atom": 0.23, "dimensions_of_bonding": 3, "is_polar": false, "nearest_neighbours_Å": {"Hf–N": 2.26, "Hf–B": 2.28}, "neighbours": {"Hf1": "2 B at 2.28 Å, 4 N at 2.32 Å and 12 Hf (8 at 3.23 and 4 at 3.27 Å) [HfB₂N₄ octahedron]", "Hf2": "5 N (1 at 2.26, 2 at 2.28 and 2 at 2.31 Å), 1 B at 2.29 Å and 12 Hf at 3.23 to 3.27 Å [HfN₅B octahedron]", "B": "6 Hf (2 at 2.28 and 4 at 2.29 Å)", "N": "6 Hf at 2.26 to 2.32 Å"}, "lowest_mixture_of_other_formulas": [{"formula": "Hf4BN3", "space_group": "Pm-3m", "share_of_atoms": 0.8, "formation_energy_eV_per_atom": -1.666, "structure_is_from": "Alexandria"}, {"formula": "HfN", "space_group": "P6_3/mmc", "share_of_atoms": 0.2, "formation_energy_eV_per_atom": -1.918, "structure_is_from": "OQMD"}], "energy_above_that_mixture_meV_per_atom": -1}, "notes_on_the_results": {"notes": ["Through its 4 N, Hf1 shares edges with 4 Hf, and corners with 12 Hf (Hf–N–Hf 89 to 180°). Through its 5 N, Hf2 shares edges with 8 Hf, and corners with 9 Hf (Hf–N–Hf 89 to 180°). That count leaves out B.", "The HfN in the mixture lies 39 meV per atom below a measured form, which is in space group Fm-3m (COD 1539063).", "The relaxed crystal is itself among the listed phases, one from Alexandria.", "No lower state came from starting with parallel spins."]}, "run_times": {"relaxation_and_ground_state": ["The learned potential PET-MAD, first guess at the structure, which DFT may not use (10 atoms): 12 s on 4 vCPUs (AMD EPYC).", "r²SCAN single point, 5 runs (10 atoms): from 10 s (96 k-points, spin-polarised) to 23 s (768 k-points) on 4 vCPUs (AMD EPYC), summing to 71 s.", "r²SCAN relaxation (10 atoms, 320 k-points, 5 steps): 8 s on 16 vCPUs (AMD EPYC).", "r²SCAN single point with band energies (10 atoms, 360 k-points, bands at 282 k-points): 10 s on 16 vCPUs (AMD EPYC).", "r²SCAN single point with density of states (10 atoms, 192 k-points, 1,536-point k-mesh for the density of states): 7 s on 16 vCPUs (AMD EPYC).", "r²SCAN+SOC single point with density of states (10 atoms, 192 k-points, 1,536-point k-mesh for the density of states): 27 s on 16 vCPUs (AMD EPYC).", "Together these used 19 vCPU-minutes."]}}